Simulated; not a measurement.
{"formula": "Sr2SnO2S2", "space_group": "C2/m", "property": "lattice thermal conductivity", "of": {"temperature_K": 600}, "method": {"name": "the phonons' Boltzmann equation with three-phonon, four-phonon and isotope scattering, and wave-like tunnelling between branches, on forces from r²SCAN", "program": "The DFT code, phono3py 4.13 and FourPhonon 1.3, with our own scripts for the force constants", "known_error": "In our test of r²SCAN near 300 K on 7 crystals with such strongly damped phonons, it was typically a factor of 1.4 from the measured value, and mostly too low."}, "notes": ["The crystal is taken as perfectly ordered, and any mixing of its elements on one kind of site, as in a solid solution, would usually lower the conductivity, and greatly if their masses differ widely.", "The conductivity is a mean over directions, for the perfect lattice as it is at 0 K, whether or not that survives to this temperature.", "The force constants were fitted to the forces in 206 randomly displaced supercells, with Born charges found by perturbation theory with r²SCAN.", "The strongest bonds set the cubic forces' share, which says little of a loosely held atom.", "The carriers' medians are weighted by the heat that each mode carries, and that of the free path needn't be the product of the other two. These medians follow whichever modes still carry the heat, so more scattering can raise them.", "Branches are counted from the lowest at each wavevector.", "The phonons' mesh has 1,710 wavevectors, and a listed mode's share of the heat is that of all its equivalent wavevectors together. The modes nearest Γ also stand for the longer waves that the mesh misses, so their shares, and those of the lowest frequencies, depend on the mesh.", "Tunnelling between branches is in the conductivity, and is left out of the shares of the heat and of the medians.", "Wavevectors q are in the reciprocal axes of the conventional cell.", "The values leave out spin–orbit coupling.", "The remaining notes are on the crystal's structure and ground state.", "The gap in r²SCAN is typically 20 to 30% too narrow, by our tests."], "caution": "Some of these results are doubtful; see the notes after them.", "structure": {"cell": {"a": 12.135, "b": 3.831, "c": 7.023, "beta": 121.19}, "sites": [["Sr", "4i", 0.1881, 0, 0.7279], ["Sn", "2a", 0, 0, 0], ["O", "4i", 0.1811, 0, 0.075], ["S", "4i", 0.4455, 0, 0.7004]], "relaxed_in": "r²SCAN", "starting_structure": "a calculated one from the Alexandria database"}, "values": {"conductivity_W_per_m_K": 1.8, "conductivity_by_axis_W_per_m_K": {"a": 1.8, "b": 2.2, "c": 1.7}, "principal_conductivities_W_per_m_K": [1.6, 1.8, 2.2], "isotopically_pure_conductivity_W_per_m_K": 1.9, "conductivity_in_100_nm_grains_W_per_m_K": 1.5, "conductivity_by_axis_within_one_100_nm_grain_W_per_m_K": {"a": 1.5, "b": 1.9, "c": 1.2}, "frequency_below_which_heat_is_carried_in_100_nm_grains_cm-1": {"50%": 61, "90%": 261}, "percent_of_heat_by_the_lowest_three_branches_in_100_nm_grains": 63, "lattice_thermal_diffusivity_mm2_per_s": 0.92, "isochoric_heat_capacity_MJ_per_m3_K": 2.0, "heat_carriers": {"median_free_path_nm": 14, "median_speed_km_per_s": 2.6, "median_lifetime_ps": 5.1, "percent_of_heat_capacity_that_carries_half_the_heat": 0.85}, "frequency_below_which_heat_is_carried_cm-1": {"50%": 51, "90%": 203}, "percent_of_heat_by_frequency_cm-1": {"0 to 50": 48, "50 to 100": 25, "100 to 150": 12, "150 to 200": 5, "200 to 250": 2, "250 to 300": 1, "300 to 350": 1, "350 to 400": 3, "over 400": 4}, "percent_of_heat_by_branch": {"1": 19, "2": 28, "3": 25, "4": 2, "5": 4, "6": 5, "7 to 21": 18}, "modes_that_carry_the_most_heat": [{"branch": 2, "at": "q = (0, 0, 1/9)", "equivalent_wavevectors": 2, "frequency_cm-1": 18, "speed_km_per_s": 2.9, "lifetime_ps": 98, "percent_of_heat": 3.6}, {"branch": 3, "at": "q = (1/5, 0, −1/9)", "equivalent_wavevectors": 2, "frequency_cm-1": 32, "speed_km_per_s": 5.1, "lifetime_ps": 22, "percent_of_heat": 2.4}, {"branch": 3, "at": "q = (1/5, 1/19, −1/9)", "equivalent_wavevectors": 4, "frequency_cm-1": 36, "speed_km_per_s": 4.6, "lifetime_ps": 14, "percent_of_heat": 2.0}, {"branch": 2, "at": "q = (0, 1/19, 1/9)", "equivalent_wavevectors": 4, "frequency_cm-1": 23, "speed_km_per_s": 2.9, "lifetime_ps": 34, "percent_of_heat": 2.0}, {"branch": 3, "at": "q = (0, 1/19, 0)", "equivalent_wavevectors": 2, "frequency_cm-1": 24, "speed_km_per_s": 5.2, "lifetime_ps": 23, "percent_of_heat": 1.9}, {"branch": 3, "at": "q = (1/5, 0, 0)", "equivalent_wavevectors": 2, "frequency_cm-1": 32, "speed_km_per_s": 4.9, "lifetime_ps": 19, "percent_of_heat": 1.9}, {"branch": 2, "at": "q = (1/5, 1/19, −1/9)", "equivalent_wavevectors": 4, "frequency_cm-1": 24, "speed_km_per_s": 3.4, "lifetime_ps": 22, "percent_of_heat": 1.7}, {"branch": 3, "at": "q = (0, 0, 1/9)", "equivalent_wavevectors": 2, "frequency_cm-1": 29, "speed_km_per_s": 4.6, "lifetime_ps": 18, "percent_of_heat": 1.7}], "heat_capacity_weighted_anharmonic_linewidth_percent_of_frequency": 6.7, "cubic_forces_at_classical_thermal_displacements_percent_of_harmonic": 25, "four_phonon_percent_of_heat_carrying_phonons_scattering": 14, "tunnelling_percent_of_conductivity": 13}, "ground_state": {"method": "r²SCAN", "program": "dft", "energy_above_hull_meV_per_atom": 65, "magnetic_order": "none"}, "notes_on_the_results": {"notes": ["The direction of the lowest principal value lies 11° from the normal to a and b.", "The conductivity would be 16% higher without four-phonon scattering, and 1% lower in the relaxation-time approximation.", "Our own correction for the longest sound waves, which phono3py's mesh samples poorly, gives 11% of the conductivity.", "The grains' walls are taken to scatter every phonon. The conductivity in grains includes 0.24 W/(m K) of tunnelling, which was calculated again with the walls' scattering added to the modes' widths. The values by axis within one grain include tunnelling.", "Tunnelling isn't calculated again for the mean values without four-phonon scattering and with one isotope of each element, but is held at 0.23 W/(m K).", "By the fitted force constants, the lowest optical mode at Γ is 81 cm⁻¹, moving the atoms mostly along b, with 67% of its kinetic energy on Sn and 29% on Sr; and the lowest mode of the waves that double the cell, at q = (0, 0, 1/2), is 47 cm⁻¹, moving the atoms mostly along b, with 49% of its kinetic energy on Sn, 35% on Sr and 10% on S. A mode can be low because its atoms are heavy, so these shares needn't show which atom is held most loosely.", "At 600 K its phonons are strongly damped. Heat then also shifts their frequencies, which is left out, and can change the value by a third or more.", "A separate calculation of its harmonic spectrum, by frozen waves, found no imaginary mode at its own wavevectors."]}, "run_times": {"this_property": ["Drawing of randomly displaced supercells: 1 s on 4 vCPUs (Intel Xeon).", "r²SCAN single point, 210 runs: from 7 s (21 atoms, 2×2×2 k-mesh) to 24 s (35 atoms, 9 k-points) on 4 vCPUs (AMD EPYC), summing to 46 min.", "r²SCAN DFPT permittivity and Born charges with their ground state (7 atoms, 72 k-points, further k-points of its own for the field's response): 13 s on 16 vCPUs (AMD EPYC).", "phono3py and FourPhonon, phonon Boltzmann transport with three-phonon scattering and randomly sampled four-phonon processes, after a fit of force constants to given forces (7 atoms, 1,710 three-phonon q-points): 8.6 min on 16 vCPUs (AMD EPYC).", "Together these used 5.4 vCPU-hours."]}}